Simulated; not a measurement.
{"formula": "Ba2ScInS5", "space_group": "Cmc2_1", "property": "Seebeck coefficient against doping and temperature", "of": {"carriers": "holes"}, "method": {"name": "Boltzmann equation at a constant relaxation time, on r²SCAN's bands with spin–orbit coupling and without rVV10", "program": "The DFT code and BoltzTraP2 26.3.1", "known_error": "In our only tests with gaps over 1 eV in r²SCAN, on three oxides and TiCoSb, whose gaps reach 2.2 eV, it fell short of all 14 measured coefficients, typically by a third. Our checks add no k-points between the lines that a note describes, so a value can occasionally be off by several times what they show, above all where many bands cross near an edge, as in a supercell."}, "notes": ["Each mass is that of one parabolic band with as many holes and the same conductivity or Seebeck coefficient.", "The values without an axis are for grains of all orientations side by side.", "While one sign of carrier conducts, the coefficient depends on how the relaxation time changes with energy, and not on its length. The second set of values has scattering in proportion to the density of states, which in doped crystals missed measurements by more, nearly always falling short, and sometimes had the wrong sign.", "Doping only moves the Fermi level in the static crystal's bands, which is crude at 10²¹ per cm³. Phonon drag and polarons are left out, and whether the crystal can be so doped or so heated isn't calculated.", "The remaining notes are on the crystal's structure and ground state.", "The gap in r²SCAN+rVV10 is typically 20 to 30% too narrow, by our tests."], "caution": "Some of these results are doubtful; see the notes after them.", "structure": {"cell": {"a": 4.031, "b": 17.85, "c": 12.78}, "sites": [["Ba", "4a", 0, 0.1171, 0], ["Ba", "4a", 0, 0.1361, 0.3744], ["Sc", "4a", 0, 0.2141, 0.6648], ["In", "4a", 0, 0.4469, 0.2399], ["S", "4a", 0, 0.0554, 0.6285], ["S", "4a", 0, 0.2893, 0.0367], ["S", "4a", 0, 0.3112, 0.3048], ["S", "4a", 0, 0.3511, 0.6832], ["S", "4a", 0, 0.4955, 0.9094]], "relaxed_in": "r²SCAN+rVV10", "starting_structure": "a calculated one from the Alexandria database"}, "values": {"net_doping_per_cm3": [1e+18, 1e+19, 1e+20, 1e+21], "seebeck_coefficient_microvolt_per_K": {"300 K": [576, 380, 201, 76], "600 K": [698, 500, 306, 141], "900 K": [762, 564, 368, 185]}, "seebeck_coefficient_with_scattering_by_density_of_states_microvolt_per_K": {"300 K": [489, 293, 118, 17], "600 K": [607, 409, 218, 68], "900 K": [679, 481, 286, 116]}, "seebeck_coefficient_by_axis_microvolt_per_K": {"a": {"300 K": [630, 434, 252, 114], "600 K": [762, 564, 369, 190], "900 K": [818, 620, 423, 231]}, "b": {"300 K": [560, 364, 185, 55], "600 K": [663, 465, 271, 92], "900 K": [710, 512, 314, 122]}, "c": {"300 K": [577, 381, 198, 64], "600 K": [691, 493, 299, 138], "900 K": [758, 559, 363, 183]}}, "conductivity_over_relaxation_time_1e18_per_ohm_m_s": {"300 K": [0.016, 0.16, 1.4, 9.8], "600 K": [0.011, 0.11, 1.1, 8.5], "900 K": [0.0086, 0.086, 0.84, 7.4]}, "conductivity_over_relaxation_time_by_axis_1e18_per_ohm_m_s": {"a": {"300 K": [0.0081, 0.082, 0.84, 9.5], "600 K": [0.0092, 0.092, 0.93, 9.7], "900 K": [0.0096, 0.096, 0.96, 9.8]}, "b": {"300 K": [0.027, 0.27, 2.3, 13], "600 K": [0.015, 0.15, 1.5, 9.7], "900 K": [0.0099, 0.098, 0.95, 7.0]}, "c": {"300 K": [0.012, 0.12, 1.1, 6.8], "600 K": [0.0082, 0.082, 0.79, 6.0], "900 K": [0.0063, 0.063, 0.61, 5.3]}}, "fermi_level_below_the_valence_band_top_eV": {"300 K": [-0.11, -0.05, 0.02, 0.13], "600 K": [-0.29, -0.17, -0.05, 0.11], "900 K": [-0.5, -0.32, -0.14, 0.06]}, "conductivity_mass_in_electron_masses": {"300 K": [1.8, 1.8, 2.0, 2.9], "600 K": [2.6, 2.6, 2.7, 3.3], "900 K": [3.3, 3.3, 3.3, 3.8]}, "seebeck_mass_in_electron_masses": {"300 K": [1.9, 1.9, 2.1, 2.6], "600 K": [2.4, 2.4, 2.5, 2.8], "900 K": [2.7, 2.7, 2.7, 2.8]}, "highest_power_factor_over_relaxation_time_1e10_W_per_m_K2_s": {"300 K": 6.7, "600 K": 17, "900 K": 25}, "doping_at_that_power_factor_per_cm3": {"300 K": 3e+20, "600 K": 9e+20, "900 K": 1e+21}, "seebeck_coefficient_at_that_power_factor_microvolt_per_K": {"300 K": 130, "600 K": 148, "900 K": 185}, "gap_of_these_bands_eV": 2.18}, "ground_state": {"method": "r²SCAN+rVV10", "program": "dft", "energy_above_hull_meV_per_atom": 14, "magnetic_order": "none"}, "notes_on_the_results": {"notes": ["The bands have a gap of 2.18 eV, against a gap of 2.21 eV without spin–orbit coupling.", "The sums count the calculated bands' states within 1.2 eV of the band edges, with BoltzTraP2's limit on the Fermi function's argument (fd._FD_XMAX) set to 60. For the second set, our script finds the mean squared velocity at each energy in bins of 0.005 meV, on up to eight randomly shifted k-meshes.", "BoltzTraP2 interpolated the bands from 189 k-points that symmetry leaves distinct, and misses further points near the edges by about 1 meV. The crystal's lattice planes lie up to 12.8 Å apart, so each k-point near a band edge was put on a line of 12 across the zone, at right angles to those planes. As a check, the sums were repeated with lines of half as many, and with a Fourier series that is smoother from one line to the next, each time with other random shifts. That changes the given tables of Seebeck coefficients and conductivities by 5% or less, with a coefficient's size taken as at least 86 μV/K and at most 500.", "The highest power factor is sought among the dopings of 10¹⁷ to 10²¹ per cm³ that give the coefficient the carriers' own sign, and leave the Fermi level within 0.5 eV of the gap. At 900 K it is still rising at one of those limits."]}, "run_times": {"this_property": ["r²SCAN single point (18 atoms, 24 k-points): 19 s on 4 vCPUs (AMD EPYC).", "r²SCAN single point (18 atoms, 120 k-points): 15 s on 16 vCPUs (AMD EPYC).", "r²SCAN single point with band energies (18 atoms, 24 k-points, bands at 48 k-points): 19 s on 16 vCPUs (AMD EPYC).", "r²SCAN single point with band energies (18 atoms, 24 k-points, bands at 16 k-points): 12 s on 4 vCPUs (AMD EPYC).", "r²SCAN+SOC single point with band energies, 3 runs (18 atoms, 24 k-points): from 37 s (bands at 27 k-points) to 84 s (bands at 62 k-points) on 16 vCPUs, summing to 2.7 min.", "r²SCAN+SOC single point with band energies (18 atoms, 24 k-points, bands at 110 k-points): 94 s on 16 vCPUs (Intel Xeon).", "BoltzTraP2, band interpolation and Boltzmann transport, 3 runs (18 atoms, 38 bands): from 23 s to 34 s (both of those: 189 irreducible k-points) on 4 vCPUs (AMD EPYC), summing to 82 s.", "Together these used 85 vCPU-minutes."]}}